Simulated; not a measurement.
{"formula": "Cd0.938V0.062S", "space_group": "P6_3mc", "property": "random alloy", "of": {"alloy": "Cd1-xVxS", "x": 0.062}, "method": {"name": "r²SCAN+rVV10 on a special quasirandom cell of 64 atoms, at 0 K and without the entropy of mixing", "program": "The DFT code, and icet 4.0 for the arrangement", "known_error": "We have no test on such alloys, and in our tests on eight alloys of two metals, the mixing energy missed the measured or fitted one by 17 meV per atom on average, and by 48 in Cu–Au."}, "notes": ["In our tests two codes' mixing energies differed by up to 1.3 meV per atom, which here would be 0.04 eV in the interaction parameter.", "The cell's spins were started in the ferromagnetic order that was found for VS. No other start was tried, so a lower state may exist, and a real alloy's spins may be disordered. The mixing energy is taken from each end member's own lowest state, which for CdS has no moments.", "In our tests on metals, r²SCAN made strong magnets' moments 14% too large on average, and gave moments to many that have no magnetic order, which can also shift a mixing energy.", "Without a U, r²SCAN's gap in a compound with moments on an open d shell can be several times too narrow, or missing.", "The cell holds only 2 V atoms, so it is a rough stand-in for a random alloy.", "The distances are means over each shared site's 4 nearest atoms.", "The formation energy is relative to hcp Cd, bcc V and orthorhombic S₈."], "caution": "Some of these results are doubtful; see the notes after them.", "structure": {"cell": {"a": 4.138, "c": 6.69}, "sites": [[{"Cd": 0.938, "V": 0.062}, "2b", "1/3", "2/3", 0], ["S", "2b", "1/3", "2/3", 0.3785]], "relaxed_in": "r²SCAN+rVV10", "starting_structure": "one between the relaxed CdS and VS, both begun in the structure of CdS, which is a measured one from the Crystallography Open Database"}, "values": {"mixing_energy_meV_per_atom": 11.1, "interaction_parameter_eV_per_shared_site": 0.379, "formation_energy_eV_per_atom": -0.78, "net_spin_moment_μB_per_atom": 0.09, "mean_sizes_of_spin_moments_in_atomic_spheres_μB": {"V": 2.26}, "density_g_per_cm3": 4.71, "volume_Å3_per_atom": 24.81, "volume_above_vegards_law_percent": 0.3, "mean_nearest_neighbour_distances_Å": {"Cd–S": 2.53, "V–S": 2.41}}, "ground_state": {"method": "r²SCAN+rVV10", "program": "dft", "energy_above_hull_meV_per_atom": 40}, "notes_on_the_results": {"notes": ["The cell has no gap in r²SCAN+rVV10, so HSE06 wasn't run.", "By a learned potential, VS would distort in this structure and gain 132 meV per atom. Its energy and volume leave that out, while the alloy's cell was free to distort, so the mixing energy may be too low, and the departure from Vegard's law may be the distortion's.", "Among measured and predicted phases the hull is of CdS (P6_3mc) and VS (P6_3/mmc), and lies 29 meV per atom below the end members in this structure, from which the mixing energy is taken.", "The mixing energy takes the end members on the cell's own k-points, and would be 11.1 meV per atom with them on their usual meshes. In our tests on small cells of metals, the k-points left errors of up to 4 meV per atom in the mixing energy.", "The structure is the supercell's average, in CdS's symmetry, and the atoms lie up to 0.20 Å from its sites. A learned potential took the relaxation's first steps, and DFT finished it."]}, "run_times": {"this_property": ["r²SCAN+rVV10 single point, 2 runs (4 atoms): 6 s (144 k-points, spin-polarised) and 7 s (486 k-points) on 4 vCPUs (AMD EPYC).", "r²SCAN+rVV10 relaxation (4 atoms, 144 k-points, 5 steps): 4 s on 4 vCPUs (AMD EPYC 9R45).", "r²SCAN+rVV10 single point with band energies, 2 runs (4 atoms, 144 k-points): 6 s (bands at 3 k-points) and 7 s (bands at 64 k-points) on 4 vCPUs (AMD EPYC).", "The learned potential PET-OMat, first guess at the structure, which DFT may not use (4 atoms): 10 s on 4 vCPUs (AMD EPYC).", "r²SCAN+rVV10 single point, 15 runs: from 6 s (4 atoms, 144 k-points, spin-polarised) to 23 s (4 atoms, 1,024 k-points, spin-polarised) on 4 vCPUs (AMD EPYC), summing to 3.0 min.", "r²SCAN+rVV10 single point, 7 runs (spin-polarised): from 5 s (8 atoms, 300 k-points, light settings) to 8.3 min (64 atoms, 4×4×4 k-mesh) on 16 vCPUs (AMD EPYC), summing to 9.5 min.", "r²SCAN+rVV10 relaxation, 3 runs (4 atoms, spin-polarised): from 7 s (196 k-points, 2 steps) to 21 s (600 k-points, 7 steps) on 4 vCPUs (AMD EPYC), summing to 45 s.", "r²SCAN+rVV10 relaxation, 5 runs (spin-polarised): from 10 s (8 atoms, 300 k-points, 6 steps) to 6.8 min (64 atoms, 3×3×3 k-mesh, 5 steps) on 16 vCPUs (AMD EPYC), summing to 8.0 min.", "r²SCAN+rVV10 single point with band energies, 3 runs (4 atoms, 3,000 k-points, spin-polarised): from 10 s (bands at 23 k-points) to 14 s (bands at 218 k-points) on 16 vCPUs (AMD EPYC), summing to 35 s.", "The learned potential PET-OMat, relaxations of the shaken end members, with the choice of their supercell (64 atoms): 78 s on 4 vCPUs (AMD EPYC).", "icet and the learned potential PET-OMat, search for a special quasirandom structure, and its relaxation to start DFT from (64 atoms): 21 s on 4 vCPUs (AMD EPYC).", "Together these used 5.2 vCPU-hours.", "Its runs, timed or not, include those on its pure end members."]}}